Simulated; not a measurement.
{"formula": "CaAu8Zn4", "space_group": "I4/mmm", "property": "orbital make-up of the electronic states", "method": {"name": "r²SCAN, with Löwdin's projections of the states", "program": "our DFT code", "known_error": "In our tests on 61 crystals, our DFT code and VASP agreed within 0.05 eV on a centre and 1 point on a share nine times in ten, but another choice of orbitals often changes a share by 10 to 60% of itself, and typically moves a centre by 0.1 eV, or by 0.3 for an early metal's d and 0.7 for a metal's p."}, "notes": ["Our DFT code projects the states on free atoms' orbitals, made orthogonal by Löwdin's method, and our own script averages over energy, so counts and shares are approximate.", "A shell's centre is the mean energy of the middle 80% of its filled states, over all its element's atoms, and its marks are the means around their 10% and 90% points. Its count includes its share of the bonds, so a formally empty shell has one too.", "In our tests against measurement (in arXiv:1505.05245 and arXiv:2007.11150), r²SCAN put the d states of Zn and Cd 1.6 to 3.2 eV too high.", "Energies are from the Fermi level, and states are counted down to −12 eV, or −17 for Zn 3d. A shell may have gaps between its marks, so its centre is a mean and needn't be a level. Weight in a distant band can pull a mark far out, and the centre too.", "Densities of states are of both spins, and are converged to about 5%, except beside narrow peaks and in dips. Those at the Fermi level are averaged over about 0.1 eV, so beside a steep edge they take in its tail.", "The empty d shell of Ca is projected on for the shares, and not for the counts.", "The d shell of Ca is wide enough to take in part of the neighbours' states, so its weight at the Fermi level can be too high.", "These states are calculated without spin–orbit coupling, which would split Au 5d."], "caution": "Some of these results are doubtful; see the notes after them.", "values": {"filled_shells": {"Au 5d": {"electrons_per_atom": 9.8, "centre_eV": -4.73, "lower_mark_eV": -6.5, "upper_mark_eV": -3.1}, "Zn 3d": {"electrons_per_atom": 10.0, "centre_eV": -7.83, "lower_mark_eV": -8.3, "upper_mark_eV": -6.7}}, "states_at_the_fermi_level_per_eV_per_atom": 0.27, "mean_states_per_eV_per_atom_in_ranges_from_the_fermi_level": {"−1.5 to 0 eV": 0.26, "−0.3 to 0 eV": 0.26, "0 to 0.3 eV": 0.27, "0 to 1.5 eV": 0.3}, "shares_at_the_fermi_level_percent": {"Au 5d": 14, "Ca 3d": 7, "Zn 3d": 1, "the rest": 78}, "states_at_the_fermi_level_per_eV_per_atom_of_its_element": {"Ca 3d": 0.25, "Au 5d": 0.063, "Zn 3d": 0.006}}, "structure": {"cell": {"a": 9.168, "c": 5.398}, "sites": [["Ca", "2a", 0, 0, 0], ["Au", "8i", 0.3327, 0, 0], ["Au", "8j", 0.2798, 0.5, 0], ["Zn", "8f", 0.25, 0.25, 0.25]], "relaxed_in": "r²SCAN", "starting_structure": "a calculated one from the Open Quantum Materials Database"}, "ground_state": {"method": "r²SCAN", "program": "our DFT code", "energy_above_hull_meV_per_atom": 0, "magnetic_order": "none"}, "notes_on_the_results": {"notes": ["Within 1.5 eV of the Fermi level the density of states, per eV and atom and averaged over about 0.1 eV, is highest (0.37) at +0.50 eV. Within 1.5 eV of the Fermi level it is lowest (0.24) at −1.25 eV.", "The rest of the states lies in shells that aren't named, such as most elements' outer s, or in no orbital, as between the atoms. At the Fermi level it is so large that the named shells are a poor description. Most metals' empty p shells aren't projected on, so their neighbours' counts and shares take in part of that weight."]}, "run_times": {"this_property": ["Our DFT code, r²SCAN single point with density of states, 2 runs (13 atoms, 8×8×8 k-mesh, 14×14×14 k-mesh for the density of states): 37 to 39 s each on 16 vCPUs (AMD EPYC).", "Of these, the runs added for the analysis of the shells (methods run: r²SCAN) used 9.9 vCPU-minutes.", "Of these, the runs added for the analysis of the Fermi level (methods run: r²SCAN) used 10 vCPU-minutes.", "A calculation may also rest on runs that weren't added for it."]}}